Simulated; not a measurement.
{"formula": "NbCo2", "space_group": "Fd-3m", "property": "vacancy", "of": {"defect": "Co vacancy", "charge": 0}, "method": {"name": "r²SCAN supercell, relaxed in a fixed cell", "program": "dft", "known_error": "In 25 pure metals the vacancy's energy was 0.3 eV from the measured one on average and up to 1.1 eV off; no alloy or metallic compound was checked, and of magnetic compounds only two oxides, whose O vacancies were 0.3 and 0.9 eV too high."}, "notes": ["It is in a ferromagnetic supercell of 48 atoms that repeats every 9.6 Å.", "The remaining notes are on the crystal's structure and ground state.", "r²SCAN puts the magnetic metals Cr, Fe and Co too low in energy beside many of their compounds, so one that has been made can seem unstable, most of all where that element is among its competing phases.", "r²SCAN can give a metal moments that are too large, or that the real one lacks, and can choose the wrong order."], "caution": "Some of these results are doubtful; see the notes after them.", "values": {"formation_energy_with_its_atom_put_in_its_element_eV": 2.2, "the_same_with_no_atom_moved_eV": 2.33, "element_as": "ferromagnetic fcc Co (space group Fm-3m, lower in r²SCAN than its usual form)", "change_of_net_moment_muB": -0.2}, "structure": {"origin_choice": 2, "cell": {"a": 6.778}, "sites": [["Nb", "8a", 0.125, 0.125, 0.125], ["Co", "16d", 0.5, 0.5, 0.5]], "relaxed_in": "r²SCAN", "starting_structure": "a measured one from the Crystallography Open Database"}, "ground_state": {"method": "r²SCAN", "program": "dft", "energy_above_hull_meV_per_atom": 15, "magnetic_order": "ferromagnetic"}, "notes_on_the_results": {"notes": ["Relaxing moves the nearest atoms: 6 Co by 0.07 Å inwards on average; 6 Nb by 0.02 Å outwards on average.", "A learned potential (PET-OMat) gave DFT its first guess, and found no other low minimum by pushing the atoms around this vacancy.", "The crystal lies above a mixture that has elemental Co, so Co's chemical potential in it may be above the element's, which would raise the energy by as much."]}, "run_times": {"this_property": ["The learned potential PET-OMat, relaxations of a supercell with a vacancy (47 atoms, 1 defect position): 23 s on 16 vCPUs (Intel Xeon).", "r²SCAN relaxation in a fixed cell, 2 runs (3×3×3 k-mesh, spin-polarised, 4 steps): 38 s (48 atoms) and 43 s (47 atoms) on 16 vCPUs (AMD EPYC).", "r²SCAN single point, 2 runs (6 atoms, spin-polarised): 8 s (6×6×6 k-mesh) and 17 s (12×12×12 k-mesh) on 4 vCPUs (AMD EPYC).", "r²SCAN single point, 2 runs (47 atoms, spin-polarised): 32 s (3×3×3 k-mesh) and 2.2 min (6×6×6 k-mesh) on 16 vCPUs (AMD EPYC).", "Together these used 74 vCPU-minutes.", "Its runs, timed or not, include those on the perfect crystal, but not any shared ones behind its element's energy."]}}